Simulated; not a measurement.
{"formula": "KTl2SbBr6", "space_group": "R3", "property": "Bader charges", "method": {"name": "r²SCAN+rVV10, with Bader's analysis of the density", "program": "our DFT code", "known_error": "In our tests on over 100 crystals, our DFT code's and VASP's mean charges of an element differed by 0.01 e in the median, and by about 0.3 e at most, in perchlorates, where our DFT code's match a calculation with all the electrons."}, "notes": ["A Bader charge is not an oxidation state: in a salt it's usually smaller, and in an alloy it also counts how the atoms share the space.", "Our own script averages the atoms' charges, and gives any maximum of the density on a bond between two like atoms of a non-metal or metalloid to those atoms.", "The values leave out spin–orbit coupling.", "The remaining notes are on the crystal's structure and ground state.", "Without spin–orbit coupling, the gap in r²SCAN+rVV10 of a halide of Tl or Pb is typically about 10% too narrow.", "With spin–orbit coupling a gap in r²SCAN+rVV10 is usually too narrow, so it needn't be nearer the real one than the gap without."], "caution": "The crystal's structure or ground state is in some doubt; see the notes after the results.", "structure": {"cell": {"a": 8.205, "c": 18.648}, "sites": [["K", "3a", 0, 0, 0], ["Tl", "3a", 0, 0, 0.224], ["Tl", "3a", 0, 0, 0.7414], ["Sb", "3a", 0, 0, 0.5139], ["Br", "9b", 0.0226, 0.7445, 0.6058], ["Br", "9b", 0.0713, 0.3459, 0.1019]], "relaxed_in": "r²SCAN+rVV10", "starting_structure": "a calculated one from the Alexandria database"}, "values": {"mean_charges_e": {"K": 0.84, "Tl": 0.71, "Sb": 1.46, "Br": -0.62}, "mean_basin_volumes_Å3": {"K": 21.1, "Tl": 35.6, "Sb": 20.5, "Br": 40.9}}, "ground_state": {"method": "r²SCAN+rVV10", "program": "our DFT code", "energy_above_hull_meV_per_atom": 51, "magnetic_order": "none"}, "notes_on_the_results": {"notes": ["The remaining notes are on the crystal's structure and ground state.", "The crystal's relaxation moved far from the starting structure."]}, "run_times": {"this_property": ["Our DFT code, r²SCAN+rVV10 single point with Bader charges (10 atoms, 5×5×5 k-mesh): 18 s on 4 vCPUs (AMD EPYC)."]}}